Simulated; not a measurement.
{"formula": "CdBeS2", "space_group": "Pna2_1", "property": "point defect", "of": {"defect": "Al on Be's site"}, "method": {"name": "DD-RSH-CAM supercell at one k-point, with the atoms held where r²SCAN left them after a search in PBEsol, and corrected for its size", "program": "VASP 6.6.1, with our DFT code for the band gap and the permittivities, and pydefect 0.10.1 for the correction", "known_error": "Seventeen donors' levels were 0.19 eV from measured ones on average, but the six deeper than 0.1 eV were 0.4 off and the worst 1.7."}, "notes": ["Charges from +1 to −1 were calculated, in a supercell of 64 atoms whose images lie 11.8 Å apart. There, at one mean-value k-point, away from Γ, VASP relaxed twelve defect structures with PBEsol, and then, with r²SCAN, the best at each charge that the defect held. A relaxation stops, often at its first step in the second functional, once it is predicted to gain under 4 meV more in the first or 8 meV in the second, and that gain is counted. One that runs out of steps may have up to 50 meV left. The size correction (after Kumagai and Oba) uses a static permittivity of 8.5 to 9.1 by axis.", "Only the nearest neighbours are listed, so longer bonds may be left out.", "The remaining notes are on the crystal's structure and ground state.", "The gap in r²SCAN is typically 20 to 30% too narrow, by our tests."], "structure": {"cell": {"a": 6.443, "b": 7.657, "c": 6.196}, "sites": [["Cd", "4a", 0.0892, 0.1223, 0], ["Be", "4a", 0.0707, 0.6257, 0.0008], ["S", "4a", 0.0502, 0.596, 0.6592], ["S", "4a", 0.1111, 0.1543, 0.5927]], "relaxed_in": "r²SCAN", "starting_structure": "a calculated one from the Alexandria database"}, "values": {"host_band_gap_eV": 4.15, "stable_charges": [1, -1], "transition_levels": [{"charges": "+1/-1", "above_valence_band_eV": 3.92, "below_conduction_band_eV": 0.23}]}, "ground_state": {"method": "r²SCAN", "program": "our DFT code", "energy_above_hull_meV_per_atom": 31, "magnetic_order": "none"}, "notes_on_the_results": {"notes": ["VASP then ran DD-RSH-CAM on two of the defect's structures and on the perfect cell, with the atoms held. Those are the states that were stable in r²SCAN or might become so, and the hybrid hasn't tested any other charge. The valence-band top is the perfect cell's highest level, moved by r²SCAN's step from its k-point to the true top, and the gap of 4.1 eV is DD-RSH-CAM's by our DFT code. DD-RSH-CAM's share of exact exchange falls from 100% at short range to 19% at long range, which is the inverse of the crystal's electronic permittivity, and is half way between at 0.4 Å.", "As the Fermi level rises through the gap, the defect's charge goes from +1 to −1. (+1/−1) lies 3.92 eV above the valence-band top and 0.23 eV below the conduction-band bottom. It takes more than one electron at once (negative U), and there the charge 0 lies 0.18 eV higher by a hydrogen-like estimate.", "Counting from the valence-band top, the study from r²SCAN's energies, in HSE06's gap of 3.6 eV, has (+1/−1) at 3.52 eV. That puts (+1/−1) 0.08 eV below HSE06's conduction-band bottom.", "At a charge of +1, it has 4 S at 2.23 Å, where Be had 4 S at 2.11 to 2.14 Å. At a charge of −1, it has 3 S at 2.22 to 2.30 Å and 1 Cd at 2.59 Å, where Be had 4 S at 2.11 to 2.14 Å (of which 1 S is now 2.80 Å away), and lies 0.7 Å off the site, and one S atom has moved 1.1 Å off its site."]}, "run_times": {"this_property": ["Our DFT code, r²SCAN DFPT permittivity and Born charges with their ground state (16 atoms, 36 k-points, further k-points of its own for the field's response): 21 s on 16 vCPUs (AMD EPYC).", "Our DFT code, RPA@r²SCAN dielectric matrix at one q-point with its ground state (16 atoms, 2 k-points, 1,275 empty bands, 150 eV screening cutoff): 27 s on 16 vCPUs (AMD EPYC).", "Our DFT code, DD-RSH-CAM single point (16 atoms, 3×3×3 k-mesh): 47 s on 16 vCPUs (AMD EPYC).", "Our DFT code, r²SCAN single point (16 atoms, 36 k-points): 12 s on 4 vCPUs (AMD EPYC).", "Our DFT code, HSE06 single point (16 atoms, 3×3×3 k-mesh): 41 s on 16 vCPUs (AMD EPYC).", "Our DFT code, r²SCAN single point with band energies (16 atoms, 64 k-points, bands at 4 k-points): 17 s on 4 vCPUs (AMD EPYC).", "Our DFT code, r²SCAN DFPT Γ-point phonons, permittivity and Born charges with their ground state (16 atoms, 36 k-points, further k-points of its own for the field's response): 2.8 min on 4 vCPUs (Intel Xeon 6975P-C).", "pydefect, finite-size charge corrections, 20 runs: 2 to 3 s each on 4 vCPUs, summing to 48 s.", "Its runs, timed or not, include those on the perfect crystal, and the semilocal search for the defect's structures."]}}